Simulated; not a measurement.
{"formula": "LiAlGeS4", "space_group": "I-4", "property": "orbital make-up of the electronic states", "method": {"name": "r²SCAN, with Löwdin's projections of the states", "program": "our DFT code", "known_error": "In our tests on 61 crystals, our DFT code and VASP agreed within 0.05 eV on a centre and 1 point on a share nine times in ten, but another choice of orbitals often changes a share by 10 to 60% of itself, and typically moves a centre by 0.1 eV, or by 0.3 for an early metal's d and 0.7 for a metal's p."}, "notes": ["Our DFT code projects the states on free atoms' orbitals, made orthogonal by Löwdin's method, and our own script averages over energy, so counts and shares are approximate.", "A shell's centre is the mean energy of the middle 80% of its filled states, over all its element's atoms, and its marks are the means around their 10% and 90% points. Its count includes its share of the bonds, so a formally empty shell has one too.", "Energies are from the valence-band top, and states are counted down to −17 eV. A shell may have gaps between its marks, so its centre is a mean and needn't be a level. Weight in a distant band can pull a mark far out, and the centre too.", "The shares of the highest filled and the lowest empty state are means over any states that are degenerate with them. Those within 0.3 eV can differ, since a flatter band nearby can outweigh that state.", "The rest of the states lies in shells that aren't named, such as most elements' outer s, or in no orbital, as between the atoms. Most metals' empty p shells aren't projected on, so their neighbours' counts and shares take in part of that weight.", "The remaining notes are on the crystal's structure and ground state.", "The gap in r²SCAN is typically 20 to 30% too narrow, by our tests."], "values": {"filled_shells": {"Al 3p": {"electrons_per_atom": 1.6, "centre_eV": null, "lower_mark_eV": null, "upper_mark_eV": -1.2}, "Ge 4s": {"electrons_per_atom": 1.2, "centre_eV": -9.38, "lower_mark_eV": -13.5, "upper_mark_eV": -6.3}, "Ge 4p": {"electrons_per_atom": 2.1, "centre_eV": null, "lower_mark_eV": null, "upper_mark_eV": -2.0}, "S 3p": {"electrons_per_atom": 4.7, "centre_eV": -1.76, "lower_mark_eV": -4.7, "upper_mark_eV": -0.2}}, "shares_within_0.3_eV_of_the_valence_band_top_percent": {"S 3p": 95, "Ge 4p": 1, "Al 3p": 1, "the rest": 3}, "shares_within_0.3_eV_of_the_conduction_band_bottom_percent": {"S 3p": 48, "Ge 4s": 33, "Al 3p": 6, "Ge 4p": 1, "the rest": 13}, "shares_of_the_highest_filled_state_percent": {"S 3p": 97, "Ge 4p": 1, "the rest": 2}, "shares_of_the_lowest_empty_state_percent": {"S 3p": 49, "Ge 4s": 34, "Al 3p": 5, "the rest": 13}}, "structure": {"cell": {"a": 5.556, "c": 9.741}, "sites": [["Li", "2a", 0, 0, 0], ["Al", "2c", 0, 0.5, 0.25], ["Ge", "2b", 0, 0, 0.5], ["S", "8g", 0.2281, 0.2351, 0.3684]], "relaxed_in": "r²SCAN", "starting_structure": "a calculated one, made by putting other elements into a structure from the Materials Project or the Crystallography Open Database and relaxing it with the learned potential PET-OMat"}, "ground_state": {"method": "r²SCAN", "program": "our DFT code", "energy_above_hull_meV_per_atom": 17, "magnetic_order": "none"}, "notes_on_the_results": {"notes": ["Part of Al 3p lies far down, among the s bands, which pull its lower mark down to −12.5 eV, and can pull its centre too, which comes out at −5.75 eV, so neither is given as a value.", "Part of Ge 4p lies far down, among the s bands, which pull its lower mark down to −12.0 eV, and can pull its centre too, which comes out at −5.61 eV, so neither is given as a value."]}, "run_times": {"this_property": ["Our DFT code, r²SCAN single point with density of states (7 atoms, 5×5×5 k-mesh, 12×12×12 k-mesh for the density of states): 7 s on 16 vCPUs (AMD EPYC)."]}}